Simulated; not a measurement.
{"formula": "RbBa2OsO6", "space_group": "P2_1/c", "property": "Bader charges", "method": {"name": "r²SCAN, with Bader's analysis of the density", "program": "our DFT code", "known_error": "In our tests on over 100 crystals, our DFT code's and VASP's mean charges of an element differed by 0.01 e in the median, and by about 0.3 e at most, in perchlorates, where our DFT code's match a calculation with all the electrons."}, "notes": ["A Bader charge is not an oxidation state: in a salt it's usually smaller, and in an alloy it also counts how the atoms share the space.", "Our own script averages the atoms' charges, and gives any maximum of the density on a bond between two like atoms of a non-metal or metalloid to those atoms.", "Electrons between the atoms, as in an electride, count as an atom's unless the density has a maximum there.", "The values leave out spin–orbit coupling.", "The remaining notes are on the crystal's structure and ground state.", "Without a U, r²SCAN can turn an insulating oxide or halide with moments into a metal.", "The magnetic orders were compared without spin–orbit coupling, which is strong on Os, and can change which is lowest.", "r²SCAN can give a metal moments that are too large, or that the real one lacks, and can choose the wrong order."], "caution": "The crystal's structure or ground state is in some doubt; see the notes after the results.", "structure": {"cell": {"a": 5.988, "b": 6.521, "c": 10.59, "beta": 124.01}, "sites": [["Rb", "2a", 0, 0, 0], ["Ba", "4e", 0.2295, 0.0547, 0.7441], ["Os", "2d", 0.5, 0, 0.5], ["O", "4e", 0.2086, 0.1517, 0.466], ["O", "4e", 0.2786, 0.7393, 0.923], ["O", "4e", 0.4036, 0.0659, 0.3003]], "relaxed_in": "r²SCAN", "starting_structure": "a calculated one from the Alexandria database"}, "values": {"mean_charges_e": {"Rb": 0.84, "Ba": 1.62, "Os": 2.77, "O": -1.14}, "mean_basin_volumes_Å3": {"Rb": 22.8, "Ba": 24.7, "Os": 9.4, "O": 15.0}}, "ground_state": {"method": "r²SCAN", "program": "our DFT code", "energy_above_hull_meV_per_atom": 37, "magnetic_order": "ferromagnetic", "kind_of_order_is_decided_in_this_method": false}, "notes_on_the_results": {"notes": ["The remaining notes are on the crystal's structure and ground state.", "The magnetic order is undecided, since the lowest states are too close to rank with confidence."]}, "run_times": {"this_property": ["Our DFT code, r²SCAN single point with Bader charges (20 atoms, 288 k-points, spin-polarised): 2.7 min on 16 vCPUs (Intel Xeon)."]}}